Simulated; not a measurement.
{"formula": "Sc4AuC2P", "space_group": "P-6m2", "property": "band gap", "method": {"name": "HSE06, without phonons or spin–orbit coupling, but for the values that name the coupling", "program": "dft", "known_error": "In our tests HSE06 closed several narrow gaps, of up to 0.3 eV, and an optical one of 0.75 eV. A zero can also be false where the real crystal has a lower symmetry."}, "values": {"band_gap_eV": 0.0, "band_gap_with_spin_orbit_eV": 0.0}, "structure": {"cell": {"a": 3.449, "c": 12.679}, "sites": [["Sc", "2g", 0, 0, 0.3627], ["Sc", "2h", "1/3", "2/3", 0.1705], ["Au", "1a", 0, 0, 0], ["C", "2i", "2/3", "1/3", 0.2547], ["P", "1d", "1/3", "2/3", 0.5]], "relaxed_in": "r²SCAN", "starting_structure": "a calculated one from the Open Quantum Materials Database"}, "ground_state": {"method": "r²SCAN", "program": "dft", "energy_above_hull_meV_per_atom": 82, "band_gap_eV": 0.0, "band_gap_with_spin_orbit_eV": 0.0, "magnetic_order": "none"}, "notes_on_the_results": {"notes": ["When HSE06 is made self-consistent with spin–orbit coupling, there is still no gap."]}, "run_times": {"this_property": ["HSE06 single point with band energies (8 atoms, 192 k-points, bands at 5 k-points): 53 s on 16 vCPUs (Intel Xeon).", "r²SCAN+SOC single point with band energies (8 atoms, 300 k-points, with a search for the band edges over many further k-points): 7 s on 16 vCPUs (AMD EPYC).", "HSE06+SOC single point with band energies (8 atoms, 192 k-points, bands at 2 k-points): 5.1 min on 16 vCPUs (Intel Xeon).", "Together these used 98 vCPU-minutes."]}}